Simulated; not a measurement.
{"formula": "LiZnP", "space_group": "F-43m", "property": "the gap in a hybrid that is tuned to an exact condition in this crystal", "method": {"name": "an optimally tuned hybrid, starting from the crystal as relaxed in r²SCAN", "program": "Our DFT code; Quantum ESPRESSO 7.5 and the patched development version 8.0dev_s227 for the tuning; Wannier90 4.0.3", "run_in": "an optimally tuned hybrid with spin–orbit coupling", "in_general": "It is a PBE-based variant of Wing et al.'s hybrid (arXiv:2012.03278). Exact exchange has a share 1/ε∞ at long range. At short range it is tuned until removing an electron from a valence Wannier function costs its level's depth. Elements beyond Ni bring spin–orbit coupling. On 16 simple solids' measured cells, ours missed measured gaps by 0.13 eV on average, 0.4 at worst, allowing for omitted zero-point motion. Quantum ESPRESSO gives the energies, Wannier90 the function, pydefect the images' term and our DFT code the bands. Our own scripts find the share and the function's level and spread, and take spin–orbit coupling and off-mesh edges from a simpler hybrid.", "caveats": ["With r²SCAN's permittivity in place of a hybrid's, this version's gaps lay 0.1 eV under the published method's on average in 16 solids, and 0.3 eV under at most."]}, "notes": ["The crystal as relaxed in r²SCAN was calculated, with no atom moved, in a hybrid based on PBE whose share of exact exchange changes smoothly with the distance between electrons, from one value to another, and is half-way at 1.3 Å. That distance, set by a range parameter of 0.2 per bohr, is held fixed. Quantum ESPRESSO and Wannier90 tuned the share, and our DFT code gave the bands.", "The share at short range was tuned on a Wannier function of the topmost isolated valence bands (3 per formula unit), the one whose mean level was highest in a first trial. Its centre is at P, and its spread is 3.63 Å²."], "structure": {"cell": {"a": 5.705}, "sites": [["Li", "4a", 0, 0, 0], ["Zn", "4b", 0.5, 0.5, 0.5], ["P", "4c", 0.25, 0.25, 0.25]], "relaxed_in": "r²SCAN", "starting_structure": "a measured one from the Crystallography Open Database"}, "values": {"band_gap_by_the_optimally_tuned_hybrid_in_eV": 2.01, "excess_of_the_least_direct_gap_over_the_band_gap_by_the_optimally_tuned_hybrid_in_eV": 0.64, "tuned_share_of_exact_exchange_at_short_range_in_%": 23.1, "spread_of_the_Wannier_function_that_it's_tuned_on_in_Å²": 3.63}, "notes_on_the_results": {"notes": ["At long range the share is 11.4%, the inverse of the electronic permittivity, which by perturbation theory in r²SCAN is 8.75.", "In exact theory, taking an electron out of the highest filled level costs just that level's depth. A solid's bands are too spread out to show whether a hybrid obeys this, so it is asked of the function. In a cell of 48 atoms, with 0.26 eV added for the hole's periodic images, taking the electron out cost 0.03 eV more than the depth at a share of 21%, and 0.03 eV less than the depth at a share of 25%. A straight line through those gives the tuned share, 23.1%. An error of a tenth in the images' term would move that by 1.9 points.", "Band gap in the tuned hybrid, with spin–orbit coupling: 2.01 eV, indirect, from Γ to X. The least direct gap is 2.64 eV, at Γ. Without the coupling the band gap is 2.02 eV."]}, "run_times": {"this_calculation": ["Our DFT code, r²SCAN DFPT permittivity and Born charges with their ground state (3 atoms, 7×7×7 k-mesh, 7×7×7 k-mesh for the density and further k-points of its own for the field's response): 5 s on 4 vCPUs (AMD EPYC).", "pydefect, image-charge correction: 2 s on 4 vCPUs (AMD EPYC).", "Our DFT code, PBE-based global hybrid single point (3 atoms, 6×6×6 k-mesh): 4 s on 16 vCPUs (AMD EPYC).", "Our DFT code, range-separated hybrid single point (3 atoms, 6×6×6 k-mesh): 7 s on 16 vCPUs (Intel Xeon).", "Our DFT code, r²SCAN+SOC single point with band energies (3 atoms, 5×5×5 k-mesh, with a search for the band edges over many further k-points): 4 s on 4 vCPUs (AMD EPYC).", "Our DFT code, PBE-based global hybrid+SOC single point (3 atoms, 6×6×6 k-mesh): 11 s on 16 vCPUs (AMD EPYC)."]}}